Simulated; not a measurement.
{"material": "amorphous SiO₂/largely crystalline HfO₂ with an oxide layer of 50% Lu and 50% Sr", "family": "dipole layers between amorphous silica and largely crystalline hafnia", "design": {"dopant": "Sr", "codopant": "Lu", "share": 50}, "added_cations_1e14_per_cm2": {"Lu": 3.63, "Sr": 3.63}, "method": "Learned potentials made this structure. NEP89 quenched the two films, and PET-MAD relaxed them, and then, with every mass set to 25 u, melted the middle of the stack at 5000 K, held it at 3200 K for 4.5 ps, cooled it to 1400 K in 9 ps and then to 100 K, and relaxed it. r²SCAN at 500 eV (PAW, Γ point, dipole correction) then relaxed it for up to 12 steps, towards 0.12 eV/Å. Atoms tagged 0 stayed where the potentials put them, and those tagged 2 moved as one body. The undoped stacks' and crystalline oxides' values were calculated beforehand in the DFT code, with the same PAW files. A threshold shift is the vacuum step of a blank, which is the same stack with a layer of HfO₂, less this stack's.", "check_against_measurements": "This method missed its check: for six elements, differences between mean shifts were 0.32 V off, where 0.25 was allowed and predicting no change gives 0.44. That supports a large change's direction, and not its size. The other quantities are unchecked. No measured shift was compared for Lu. Measured with Sr alone, in other stacks: the most negative of five caps of unknown dose (Kirsch et al., Applied Physics Letters, 2008), whose shifts were 0.25 to 0.6 V in size (Sivasubramani et al., VLSI Symposium 2007).", "limits": "There is no silicon channel, gate metal or fixed charge, and the layer was put at the interface by hand. The potentials have no explicit long-range electrostatics. PET-MAD's energies favour large dipoles more than r²SCAN's do, so it probably exaggerates differences between layers. The slab's free faces can set its gap. The melt's height is fixed by an assumed volume for each oxide, which the added thickness mostly repeats.", "note": "This is one small glass. Its step scatters from glass to glass by 0.6 to 1.2 V, depending on the layer, so only the mean of many is a prediction. A state's shares are as the DFT code divides it among the atoms, and another division would give other shares.", "zero_of_the_shifts": "The blank only adds HfO₂ to HfO₂, which should shift nothing, yet its vacuum step lies 0.26 ± 0.05 V from that of the stack with no layer, for an unknown cause. So the zero of these shifts is unsure by about that much, and those from the blank were mostly more negative than the measured ones.", "threshold_shift_of_all_cells_V": {"mean": -0.801, "standard_error": 0.08, "cells": 128, "mean_from_the_stack_with_no_layer": -0.537}, "r2SCAN": {"vacuum_step_hafnia_less_silica_eV": 0.001, "slab_gap_eV": 3.878, "highest_filled_state_shares": {"Si": 0.0, "O": 0.94, "Hf": 0.06, "Sr": 0.0, "Lu": 0.01}, "lowest_empty_state_shares": {"Si": 0.13, "O": 0.67, "Hf": 0.07, "Sr": 0.07, "Lu": 0.05}, "threshold_shift_V": -2.022, "largest_force_left_eV_per_angstrom": 0.094, "dopants": {"Lu": {"effective_coordination_number": 5.62, "oxygen_bond_angstrom": 2.241, "share_of_its_oxygens_on_Si": 0.16, "share_of_its_oxygens_on_Hf": 0.84}, "Sr": {"effective_coordination_number": 5.76, "oxygen_bond_angstrom": 2.54, "share_of_its_oxygens_on_Si": 0.43, "share_of_its_oxygens_on_Hf": 0.67}}, "Si_O_Si_bridges": 44, "oxygens_on_one_Si": 8, "O_O_bonds": 0}, "structure_from_the_learned_potentials": {"cell_angstrom": [10.5, 10.5, 29.0], "elements": "Si O O Si O O Si O O O O O O O O O O O Si Si O Si O O O O Si Si O O Si O O Si Si O Si O Si Si O O O O Si Si O O O O O O O Si Si O O O Si Si Si O O Si O O O Si O O O Si O Hf Hf O Hf O O O Hf O O Hf O O O O O O Hf Hf Hf O O O O Hf O Hf Hf O O Hf Hf O O Hf O Hf Hf O Hf O Hf O Hf O O O O O Hf O O Hf O O O Hf O O O O O O O O O O O Hf O Hf Sr Lu Sr Lu O O O Sr O O O O O O Sr O Lu Lu", "tags": "110110010111001001101111011001000100010100000111100100100011011010001010111222122112212221121211222211121221122221121111221122121121211221221112111111111111111111", "positions_angstrom": [[5.144, 9.078, 11.063], [3.503, 6.595, 9.842], [6.627, 9.704, 5.421], [9.942, 2.191, 12.003], [7.718, 5.898, 12.434], [6.718, 4.893, 7.615], [4.509, 2.993, 8.328], [5.847, 2.969, 9.261], [7.6, 8.615, 7.713], [0.648, 1.895, 13.036], [2.124, 6.421, 12.106], [6.18, 8.171, 10.113], [5.556, 5.339, 5.278], [1.045, 4.351, 5.939], [4.264, 9.946, 9.959], [8.348, 3.036, 8.278], [1.243, 9.675, 5.552], [7.647, 4.564, 10.234], [0.738, 6.259, 11.239], [0.204, 8.68, 6.328], [4.133, 8.023, 11.826], [8.862, 9.992, 11.29], [2.049, 2.823, 15.174], [8.889, 7.755, 9.597], [4.457, 6.346, 7.397], [8.877, 0.914, 12.104], [3.649, 6.496, 11.456], [7.862, 9.688, 6.498], [9.864, 2.401, 6.241], [0.559, 4.857, 10.462], [4.021, 10.445, 8.438], [7.293, 3.114, 5.83], [2.915, 6.08, 5.305], [1.019, 3.311, 9.931], [3.371, 5.82, 8.46], [4.822, 3.277, 6.749], [7.117, 3.914, 8.859], [10.147, 6.694, 12.407], [1.555, 5.878, 6.194], [7.84, 4.361, 11.844], [3.652, 4.265, 8.878], [3.831, 10.454, 5.317], [1.917, 5.953, 7.775], [3.85, 1.557, 8.527], [6.113, 4.17, 6.276], [1.26, 1.558, 14.52], [4.511, 5.333, 12.076], [8.133, 7.39, 14.428], [5.738, 9.935, 12.288], [1.891, 1.73, 6.17], [5.171, 9.845, 7.456], [2.33, 2.907, 10.681], [8.015, 0.734, 6.986], [0.844, 2.901, 6.675], [8.651, 7.183, 12.882], [9.223, 9.119, 5.82], [2.683, 10.059, 7.602], [0.941, 3.118, 8.288], [10.368, 8.475, 9.455], [7.527, 8.629, 9.326], [2.395, 0.167, 6.115], [0.868, 7.402, 10.091], [8.459, 8.691, 12.231], [8.362, 2.306, 6.807], [10.301, 9.71, 10.552], [4.749, 7.971, 5.398], [0.517, 7.113, 5.937], [4.431, 6.442, 5.783], [7.812, 10.087, 10.04], [0.293, 8.938, 7.935], [10.327, 2.309, 10.458], [5.069, 9.499, 5.857], [9.867, 0.485, 20.001], [3.76, 2.022, 19.363], [8.964, 9.252, 19.44], [3.632, 9.142, 21.903], [4.749, 7.394, 22.192], [6.114, 0.391, 23.664], [1.164, 5.945, 18.788], [3.63, 5.647, 21.903], [4.747, 0.392, 22.189], [7.974, 10.392, 14.498], [7.578, 3.17, 15.534], [7.413, 9.136, 23.292], [3.632, 2.144, 21.901], [4.396, 3.711, 16.521], [8.882, 5.64, 21.903], [6.158, 2.136, 21.705], [8.557, 0.386, 23.714], [2.418, 7.079, 16.303], [9.608, 5.503, 19.078], [2.164, 9.141, 23.296], [2.859, 5.547, 19.814], [3.308, 3.894, 23.715], [4.14, 8.978, 18.005], [4.54, 3.994, 19.893], [8.557, 3.885, 23.713], [4.747, 3.895, 22.189], [8.562, 7.388, 23.72], [7.409, 2.136, 23.29], [0.729, 7.712, 17.2], [3.973, 1.288, 17.548], [4.552, 7.747, 14.783], [2.162, 2.143, 23.291], [8.155, 2.722, 17.348], [0.866, 3.893, 23.665], [8.884, 9.136, 21.903], [2.975, 9.328, 19.628], [6.385, 8.594, 16.551], [10.001, 7.388, 22.195], [9.997, 3.888, 22.19], [0.913, 9.131, 21.712], [7.412, 5.637, 23.292], [0.325, 8.78, 15.519], [4.477, 7.422, 16.77], [3.313, 7.395, 23.722], [0.52, 2.156, 19.517], [7.145, 9.508, 19.227], [2.115, 0.836, 19.576], [10.13, 2.846, 17.824], [6.16, 9.134, 21.708], [6.12, 7.388, 23.666], [3.929, 1.852, 15.573], [2.171, 3.411, 19.161], [6.116, 3.891, 23.664], [2.161, 5.643, 23.295], [1.28, 8.897, 18.651], [0.908, 2.136, 21.707], [6.307, 2.518, 18.217], [9.308, 10.159, 15.888], [6.16, 5.638, 21.707], [9.851, 6.135, 17.097], [0.91, 5.637, 21.71], [8.161, 0.721, 17.216], [2.506, 0.486, 14.53], [3.308, 0.394, 23.714], [8.881, 2.135, 21.9], [5.51, 0.5, 15.392], [0.87, 7.387, 23.671], [0.866, 0.393, 23.665], [4.575, 0.287, 20.025], [5.565, 4.432, 17.987], [3.408, 7.416, 20.209], [9.998, 0.387, 22.19], [4.384, 2.902, 11.613], [6.158, 9.181, 14.394], [2.302, 8.455, 14.081], [5.931, 10.459, 17.804], [3.964, 5.819, 18.155], [6.008, 5.965, 16.607], [6.719, 3.426, 12.499], [1.843, 4.479, 16.833], [4.866, 2.623, 14.005], [0.008, 1.134, 15.442], [9.184, 8.683, 17.469], [9.432, 7.301, 19.956], [7.793, 4.802, 18.254], [9.209, 3.607, 12.37], [5.55, 4.991, 14.27], [10.038, 3.876, 20.141], [7.892, 7.006, 16.545], [6.896, 1.822, 14.091]]}, "structure_after_r2SCAN": {"cell_angstrom": [10.5, 10.5, 29.0], "elements": "Si O O Si O O Si O O O O O O O O O O O Si Si O Si O O O O Si Si O O Si O O Si Si O Si O Si Si O O O O Si Si O O O O O O O Si Si O O O Si Si Si O O Si O O O Si O O O Si O Hf Hf O Hf O O O Hf O O Hf O O O O O O Hf Hf Hf O O O O Hf O Hf Hf O O Hf Hf O O Hf O Hf Hf O Hf O Hf O Hf O O O O O Hf O O Hf O O O Hf O O O O O O O O O O O Hf O Hf Sr Lu Sr Lu O O O Sr O O O O O O Sr O Lu Lu", "tags": "110110010111001001101111011001000100010100000111100100100011011010001010111222122112212221121211222211121221122221121111221122121121211221221112111111111111111111", "positions_angstrom": [[5.142, 9.048, 11.019], [3.494, 6.623, 9.815], [6.627, 9.704, 5.421], [9.903, 2.152, 11.918], [7.722, 5.843, 12.392], [6.718, 4.893, 7.615], [4.509, 2.993, 8.328], [5.852, 2.967, 9.25], [7.6, 8.615, 7.713], [0.632, 1.787, 12.877], [2.133, 6.381, 12.067], [6.161, 8.123, 10.069], [5.556, 5.339, 5.278], [1.045, 4.351, 5.939], [4.247, 9.924, 9.941], [8.348, 3.036, 8.278], [1.243, 9.675, 5.552], [7.696, 4.616, 10.172], [0.739, 6.232, 11.215], [0.204, 8.68, 6.328], [4.136, 8.001, 11.786], [8.828, 9.963, 11.25], [2.06, 2.792, 14.927], [8.888, 7.718, 9.566], [4.457, 6.346, 7.397], [8.808, 0.904, 12.024], [3.658, 6.474, 11.421], [7.862, 9.688, 6.498], [9.864, 2.401, 6.241], [0.549, 4.84, 10.43], [4.021, 10.445, 8.438], [7.293, 3.114, 5.83], [2.915, 6.08, 5.305], [0.98, 3.292, 9.916], [3.371, 5.82, 8.46], [4.822, 3.277, 6.749], [7.117, 3.914, 8.859], [10.148, 6.654, 12.377], [1.555, 5.878, 6.194], [7.858, 4.328, 11.77], [3.652, 4.265, 8.878], [3.831, 10.454, 5.317], [1.917, 5.953, 7.775], [3.85, 1.557, 8.527], [6.113, 4.17, 6.276], [1.264, 1.5, 14.356], [4.522, 5.283, 11.97], [8.092, 7.372, 14.34], [5.766, 9.929, 12.199], [1.891, 1.73, 6.17], [5.171, 9.845, 7.456], [2.284, 2.86, 10.648], [8.015, 0.734, 6.986], [0.844, 2.901, 6.675], [8.644, 7.138, 12.826], [9.223, 9.119, 5.82], [2.683, 10.059, 7.602], [0.941, 3.118, 8.288], [10.361, 8.453, 9.446], [7.52, 8.587, 9.316], [2.395, 0.167, 6.115], [0.868, 7.386, 10.077], [8.443, 8.628, 12.141], [8.362, 2.306, 6.807], [10.278, 9.698, 10.524], [4.749, 7.971, 5.398], [0.517, 7.113, 5.937], [4.431, 6.442, 5.783], [7.788, 10.055, 9.996], [0.293, 8.938, 7.935], [10.26, 2.296, 10.37], [5.069, 9.499, 5.857], [9.793, 0.516, 19.69], [3.681, 2.027, 19.133], [8.938, 9.25, 19.178], [3.524, 9.149, 21.595], [4.642, 7.401, 21.884], [6.007, 0.398, 23.356], [1.118, 5.957, 18.504], [3.523, 5.654, 21.595], [4.639, 0.4, 21.881], [7.975, 10.322, 14.316], [7.561, 3.122, 15.25], [7.305, 9.143, 22.984], [3.524, 2.152, 21.593], [4.383, 3.701, 16.239], [8.775, 5.647, 21.596], [6.051, 2.144, 21.398], [8.449, 0.394, 23.406], [2.373, 7.06, 16.039], [9.594, 5.487, 18.793], [2.057, 9.148, 22.988], [2.796, 5.547, 19.529], [3.2, 3.902, 23.408], [4.043, 9.003, 17.709], [4.473, 3.988, 19.617], [8.449, 3.892, 23.405], [4.639, 3.902, 21.881], [8.454, 7.396, 23.412], [7.302, 2.143, 22.982], [0.68, 7.689, 16.921], [3.943, 1.309, 17.325], [4.54, 7.691, 14.569], [2.054, 2.15, 22.983], [8.135, 2.716, 17.071], [0.758, 3.9, 23.357], [8.776, 9.143, 21.595], [2.89, 9.333, 19.333], [6.32, 8.533, 16.404], [9.893, 7.395, 21.887], [9.889, 3.895, 21.882], [0.805, 9.138, 21.404], [7.304, 5.644, 22.984], [0.304, 8.764, 15.243], [4.414, 7.398, 16.55], [3.206, 7.402, 23.414], [0.461, 2.162, 19.221], [7.123, 9.482, 18.972], [2.044, 0.834, 19.318], [10.11, 2.925, 17.522], [6.053, 9.142, 21.4], [6.012, 7.396, 23.358], [3.92, 1.814, 15.362], [2.104, 3.423, 18.874], [6.008, 3.898, 23.356], [2.054, 5.65, 22.987], [1.199, 8.899, 18.364], [0.801, 2.144, 21.4], [6.311, 2.545, 17.947], [9.305, 10.124, 15.693], [6.052, 5.645, 21.399], [9.848, 6.096, 16.788], [0.802, 5.644, 21.402], [8.165, 0.723, 17.0], [2.509, 0.436, 14.35], [3.2, 0.401, 23.406], [8.774, 2.143, 21.592], [5.501, 0.445, 15.223], [0.763, 7.395, 23.363], [0.758, 0.4, 23.357], [4.515, 0.275, 19.724], [5.518, 4.417, 17.734], [3.358, 7.421, 19.894], [9.89, 0.394, 21.882], [4.362, 2.848, 11.516], [6.171, 9.096, 14.286], [2.308, 8.459, 13.89], [5.861, 10.441, 17.593], [3.905, 5.801, 17.883], [5.936, 5.934, 16.361], [6.724, 3.348, 12.299], [1.749, 4.468, 16.548], [4.882, 2.544, 13.799], [0.027, 1.102, 15.299], [9.15, 8.643, 17.213], [9.379, 7.285, 19.653], [7.758, 4.875, 17.925], [9.22, 3.583, 12.318], [5.583, 4.901, 14.142], [9.94, 3.854, 19.844], [7.837, 6.929, 16.441], [6.884, 1.712, 13.861]]}, "run_times": ["melt and quench of 2 cells with the learned potential PET-MAD, 64 runs (162 atoms): 1,963 to 6,374 s each on 4 vCPUs (AMD EPYC, Intel Xeon).", "r²SCAN relaxation, 128 runs (162 atoms): 132 to 959 s each on 16 vCPUs (AMD EPYC, Intel Xeon).", "HSE06 single point, 4 runs (162 atoms): 443 to 1,154 s each on 16 vCPUs (AMD EPYC, Intel Xeon)."]}